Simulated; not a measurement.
{"formula": "LiGdPo2", "space_group": "R-3m", "property": "electric field gradients and quadrupole couplings", "method": {"name": "r²SCAN+rVV10", "program": "dft", "known_error": "In our tests on 74 crystals, none a known magnet or with a U, 83 quadrupole couplings lay typically 10% from the measured ones, but small ones can be far off, and in four salts with nearly degenerate d orbitals Fe's Mössbauer splittings were mostly 1.6 to 3 times too large."}, "notes": ["The gradients are for atoms at rest. Vzz is the tensor's principal value of largest size. A coupling is the size of eQVzz/h, for the isotope's tabulated quadrupole moment Q (Stone, IAEA, INDC(NDS)-0833, 2021).", "Spin–orbit coupling is left out, which can move the gradients at and beside Gd and Po. In our tests it moved some heavy elements' by next to nothing, and Bi's in Bi₂Se₃ by over half.", "The gradient at Gd is less sure than the known error says: in our tests on three metals, Gd's was 0.4 to 1.6 times the measured one.", "We haven't compared a gradient at Po with measurement, so the known error doesn't cover it.", "The gradients are those of the magnetic state, whose order, uneven filling of the orbitals or slight distortion can give a site a gradient or an asymmetry that the structure's symmetry forbids. Where it makes a site's atoms differ, the largest is given. An NQR line leaves out the hyperfine field of that order, which would split it.", "The remaining notes are on the crystal's structure and ground state.", "Nearly all the compounds of Po from which the hull is built are copies of like elements' compounds, so a missing competing phase is likelier than usual.", "The ground state's two gaps alone don't show whether spin–orbit coupling has inverted the bands.", "Without spin–orbit coupling, the gap in r²SCAN+rVV10 of a compound of Pb, Bi or Po can be far wider than the real one, as it is in PbTe and Bi₂Te₃.", "With spin–orbit coupling a gap in r²SCAN+rVV10 is usually too narrow, unless the bands are inverted, so it needn't be nearer the real one than the gap without.", "r²SCAN+rVV10 can choose the wrong magnetic order, or give one to a crystal that really has none."], "structure": {"cell": {"a": 4.455, "c": 21.618}, "sites": [["Li", "3a", 0, 0, 0], ["Gd", "3b", 0, 0, 0.5], ["Po", "6c", 0, 0, 0.2532]], "relaxed_in": "r²SCAN+rVV10", "starting_structure": "a guess, made by putting other elements into another crystal's structure, with its cell estimated from like compounds, by learned potentials and a fit to DFT's volumes"}, "values": {"sites": {"Li": {"Vzz_1e21_V_per_m2": 0.0}, "Gd": {"Vzz_1e21_V_per_m2": -0.6, "asymmetry": 0.13, "isotope": "155Gd", "quadrupole_coupling_size_MHz": 18.5, "highest_NQR_line_MHz": 9.25}, "Po": {"Vzz_1e21_V_per_m2": 0.74, "asymmetry": 0.09}}}, "ground_state": {"method": "r²SCAN+rVV10", "program": "dft", "energy_above_hull_meV_per_atom": 0, "magnetic_order": "antiferromagnetic"}, "notes_on_the_results": {"notes": ["At Li, Vzz is under 0.005 in size, and is counted as zero."]}, "run_times": {"this_property": ["r²SCAN+rVV10 single point with electric field gradients (8 atoms, 196 k-points, spin-polarised): 25 s on 16 vCPUs (Intel Xeon)."]}}